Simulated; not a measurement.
{"formula": "MgIn5", "space_group": "Cmmm", "property": "plasma frequency and Fermi velocity", "method": {"name": "r²SCAN", "program": "The DFT code and BoltzTraP2 26.3.1", "known_error": "In our tests on 28 metals, its plasma frequencies missed the measured ones by 13% in the median and were mostly too high, most of all in the magnets Fe and FeSn, at 1.7 and 2.6 times the measured."}, "notes": ["BoltzTraP2 interpolated the bands from 1620 irreducible k-points. The sums over the Fermi surface are at 300 K, without spin–orbit coupling. The plasma frequency is Drude's, unscreened. All electrons are taken to have one mean free path λ, which isn't calculated. Correlations that make electrons heavier are left out."], "structure": {"cell": {"a": 4.531, "b": 14.053, "c": 4.705}, "sites": [["Mg", "2a", 0, 0, 0], ["In", "2c", 0.5, 0, 0.5], ["In", "4i", 0, 0.3362, 0], ["In", "4j", 0, 0.1638, 0.5]], "relaxed_in": "r²SCAN", "starting_structure": "a calculated one from the Alexandria database"}, "values": {"plasma_frequency_eV": 8.05, "rms_fermi_velocity_1e5_m_per_s": 12.4, "resistivity_times_mean_free_path_1e-16_ohm_m2": 10.0, "lowest_plasma_frequency_eV": 7.41, "highest_plasma_frequency_eV": 8.46, "resistivity_times_mean_free_path_along_best_axis_1e-16_ohm_m2": 9.46, "resistivity_times_mean_free_path_along_worst_axis_1e-16_ohm_m2": 11.1}, "ground_state": {"method": "r²SCAN", "program": "dft", "energy_above_hull_meV_per_atom": 26, "magnetic_order": "none"}, "notes_on_the_results": {"notes": ["The plasma frequency is 8.46 eV along c, 8.24 along a and 7.41 along b, with a root mean square of 8.05. On their own k-mesh, these sums have 0.40 states per eV and atom at the Fermi level.", "The resistivity times λ is 9.46 × 10⁻¹⁶ Ω m² along c, 9.73 along a and 11.1 along b, with a harmonic mean of 10.0."]}, "run_times": {"this_property": ["r²SCAN single point with band energies (6 atoms, 288 k-points, bands at 99 k-points): 14 s on 4 vCPUs (AMD EPYC).", "r²SCAN single point with band energies, 6 runs (6 atoms, 288 k-points): from 6 s (bands at 320 k-points) to 18 s (bands at 1,620 k-points) on 16 vCPUs (AMD EPYC), summing to 68 s.", "BoltzTraP2, band interpolation and Boltzmann transport, 4 runs (6 atoms, 5 bands): from 19 s (602 irreducible k-points) to 33 s (1,620 irreducible k-points) on 4 vCPUs (AMD EPYC), summing to 93 s.", "Together these used 25 vCPU-minutes."]}}